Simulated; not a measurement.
{"formula": "Sr4La2MgRu2O12", "space_group": "P4/nmm", "property": "Bader charges", "method": {"name": "r²SCAN, with Bader's analysis of the density", "program": "our DFT code", "known_error": "In our tests on over 100 crystals, our DFT code's and VASP's mean charges of an element differed by 0.01 e in the median, and by about 0.3 e at most, in perchlorates, where our DFT code's match a calculation with all the electrons."}, "notes": ["Sites are numbered by element in the order of the structure's list, and are given only where an element's atoms differ by 0.05 e or more.", "A Bader charge is not an oxidation state: in a salt it's usually smaller, and in an alloy it also counts how the atoms share the space.", "Our own script averages the atoms' charges, and gives any maximum of the density on a bond between two like atoms of a non-metal or metalloid to those atoms.", "Electrons between the atoms, as in an electride, count as an atom's unless the density has a maximum there.", "The remaining notes are on the crystal's structure and ground state.", "Without a U, r²SCAN can turn an insulating oxide or halide with moments into a metal.", "r²SCAN can give a metal moments that are too large, or that the real one lacks, and can choose the wrong order."], "caution": "The crystal's structure or ground state is in some doubt; see the notes after the results.", "values": {"mean_charges_e": {"Sr": 1.59, "La": 2.1, "Mg": 1.74, "Ru": 1.82, "O": -1.33}, "charges_of_unlike_sites_e": {"O1": -1.33, "O2": -1.32, "O3": -1.45, "O4": -1.49, "O5": -1.34, "O6": -1.34, "O7": -1.17, "O8": -1.17, "O9": -1.51}, "mean_basin_volumes_Å3": {"Sr": 16.2, "La": 18.4, "Mg": 4.1, "Ru": 10.2, "O": 13.4}}, "structure": {"origin_choice": 2, "cell": {"a": 3.887, "c": 37.934}, "sites": [["Sr", "2c", 0.25, 0.25, 0.0348], ["Sr", "2c", 0.25, 0.25, 0.1326], ["Sr", "2c", 0.25, 0.25, 0.7012], ["Sr", "2c", 0.25, 0.25, 0.798], ["La", "2c", 0.25, 0.25, 0.3717], ["La", "2c", 0.25, 0.25, 0.4626], ["Mg", "2c", 0.25, 0.25, 0.5832], ["Ru", "2c", 0.25, 0.25, 0.251], ["Ru", "2c", 0.25, 0.25, 0.9164], ["O", "2c", 0.25, 0.25, 0.1969], ["O", "2c", 0.25, 0.25, 0.3057], ["O", "2c", 0.25, 0.25, 0.524], ["O", "2c", 0.25, 0.25, 0.6395], ["O", "2c", 0.25, 0.25, 0.8623], ["O", "2c", 0.25, 0.25, 0.9705], ["O", "4f", 0.75, 0.25, 0.0836], ["O", "4f", 0.75, 0.25, 0.2505], ["O", "4f", 0.75, 0.25, 0.4172]], "relaxed_in": "r²SCAN", "starting_structure": "a calculated one from the Materials Project"}, "ground_state": {"method": "r²SCAN", "program": "our DFT code", "energy_above_hull_meV_per_atom": 35, "magnetic_order": "ferromagnetic", "kind_of_order_is_decided_in_this_method": false}, "notes_on_the_results": {"notes": ["The remaining notes are on the crystal's structure and ground state.", "The crystal's relaxation began in space group C2/m with 42 atoms in the primitive cell, and ended within 0.03 Å of the higher symmetry of space group P4/nmm.", "The magnetic order is undecided, since the lowest states are too close to rank with confidence.", "The ground state leaves out spin–orbit coupling, which is strong on Ru, and can change or remove the moments, and with them the order and any gap."]}, "run_times": {"this_property": ["Our DFT code, r²SCAN single point with Bader charges (42 atoms, 270 k-points, spin-polarised): 4.8 min on 16 vCPUs (AMD EPYC)."]}}